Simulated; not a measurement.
{"formula": "K2CuPdF6", "space_group": "I4/mmm", "property": "relaxed structure and formation energy", "method": {"name": "r²SCAN", "program": "dft", "known_error": "On oxides and halides in our tests, it missed measured formation enthalpies by 0.07 eV per atom and volumes by 1% on average. Its competing phases and elements may have used any of our builds. Put on one zero, their energies agreed within 0.13 meV per atom in nine of ten, but about one magnetic run in fifty ended in another state."}, "notes": ["A learned potential took the relaxation's first steps, and DFT finished it. No distortion of lower symmetry was looked for, except any that an order of spins or orbitals brings, so the crystal may be unstable against one.", "The hull is built from a list of measured and predicted phases of these elements, in the same method. Most of those were relaxed by a learned potential and then loosely by DFT, which in a few left the potential's cell as it was.", "In our tests the cohesive energies of 22 transition metals missed by 0.4 eV per atom on average, and a compound carries its elements' errors in proportion.", "A label such as F1 counts that element's sites, in the structure's order.", "The formation energy is relative to bcc K, fcc Cu, fcc Pd (ferromagnetic in r²SCAN, unlike the real metal; the moments lower that metal by about 10 meV per Pd atom) and F₂ molecules.", "Our list of phases has no other structure of this formula, so none was compared.", "Its gap is called direct or indirect in the zone of the magnetic cell, which is twice as large as the crystal's primitive cell and folds its bands.", "r²SCAN can choose the wrong magnetic order, or give one to a crystal that really has none."], "caution": "Some of these results are doubtful; see the notes after them.", "structure": {"cell": {"a": 5.754, "c": 8.619}, "sites": [["K", "4d", 0, 0.5, 0.25], ["Cu", "2a", 0, 0, 0], ["Pd", "2b", 0, 0, 0.5], ["F", "4e", 0, 0, 0.2532], ["F", "8h", 0.2356, 0.2356, 0]], "relaxed_in": "r²SCAN", "before_relaxation": {"source": "a calculated one from the Open Quantum Materials Database", "space_group": "Fm-3m", "cell": {"a": 8.176}, "sites": [["K", "8c", 0.25, 0.25, 0.25], ["Cu", "4a", 0, 0, 0], ["Pd", "4b", 0.5, 0.5, 0.5], ["F", "24e", 0.243, 0, 0]]}}, "values": {"formation_energy_eV_per_atom": -2.248, "energy_above_hull_meV_per_atom": 7, "cohesive_energy_eV_per_atom": 3.74, "band_gap_eV": 0.9, "gap_is_direct": false, "least_direct_gap_eV": 1.01, "density_g_per_cm3": 4.21, "volume_Å3_per_atom": 14.27, "magnetic_order": "antiferromagnetic", "kind_of_order_is_decided_in_this_method": true, "net_moment_μB_per_formula_unit": 0.0, "dimensions_of_bonding": 3, "is_polar": false, "nearest_neighbours_Å": {"Cu–F": 1.92, "Pd–F": 2.13, "K–F": 2.88}, "neighbours": {"K": "12 F (4 at 2.88 and 8 at 2.97 Å) [KF₁₂ cuboctahedron]", "Cu": "6 F (4 at 1.92 and 2 at 2.18 Å) [CuF₆ octahedron, uneven bonds]", "Pd": "6 F (2 at 2.13 and 4 at 2.15 Å) [PdF₆ octahedron]", "F1": "1 Pd at 2.13 Å, 1 Cu at 2.18 Å (Pd–F–Cu 180°) and 4 K at 2.88 Å", "F2": "1 Cu at 1.92 Å, 1 Pd at 2.15 Å (Cu–F–Pd 180°) and 4 K at 2.97 Å"}, "shortest_distances_of_other_pairs_Å": {"K–Cu": 3.59, "K–Pd": 3.59}, "lowest_mixture_of_other_formulas": [{"formula": "KCuF3", "space_group": "I4/mcm", "share_of_atoms": 0.5, "formation_energy_eV_per_atom": -2.39, "structure_is_from": "the Materials Project"}, {"formula": "KPdF3", "space_group": "Pm-3m", "share_of_atoms": 0.5, "formation_energy_eV_per_atom": -2.121, "structure_is_from": "the Materials Project"}], "energy_above_that_mixture_meV_per_atom": 7}, "notes_on_the_results": {"notes": ["The crystal's relaxation began in space group Fm-3m with 10 atoms in the primitive cell, and didn't keep that symmetry.", "Through its 6 F, Cu shares corners with 6 Pd. Through its 6 F, Pd shares corners with 6 Cu. That count leaves out K.", "Against the structure on which the magnetic orders were first compared, the lowest one's relaxation strains the crystal by up to 4.2% and shifts atoms by up to 0.09 Å.", "Without a U, the gap in r²SCAN of a compound with moments on an open d shell can be several times too narrow."]}, "run_times": {"relaxation_and_ground_state": ["The learned potential PET-MAD, first guess at the structure, which DFT may not use (10 atoms): 17 s on 4 vCPUs (Intel Xeon).", "r²SCAN single point (10 atoms, 4×4×4 k-mesh, spin-polarised): 20 s on 4 vCPUs (Intel Xeon).", "r²SCAN relaxation, 3 runs (spin-polarised): from 5 s (10 atoms, 7×7×7 k-mesh, 5 steps) to 10 s (20 atoms, 64 k-points, 5 steps) on 16 vCPUs (AMD EPYC), summing to 25 s.", "r²SCAN single point, 7 runs: from 9 s (10 atoms, 6×6×6 k-mesh, light settings) to 34 s (20 atoms, 108 k-points, spin-polarised, light settings) on 4 vCPUs (Intel Xeon), summing to 2.3 min.", "r²SCAN single point, 4 runs (spin-polarised): from 6 s (20 atoms, 150 k-points) to 20 s (40 atoms, 54 k-points, light settings) on 16 vCPUs, summing to 45 s.", "r²SCAN single point with band energies, 3 runs (20 atoms, 150 k-points, spin-polarised): from 11 s (bands at 31 k-points) to 27 s (bands at 67 k-points) on 16 vCPUs, summing to 55 s.", "Together these used 45 vCPU-minutes."]}}